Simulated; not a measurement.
{"formula": "FeIrSb6", "space_group": "C2/m", "property": "Bader charges", "method": {"name": "r²SCAN+rVV10, with Bader's analysis of the density", "program": "our DFT code", "known_error": "In our tests on over 100 crystals, our DFT code's and VASP's mean charges of an element differed by 0.01 e in the median, and by about 0.3 e at most, in perchlorates, where our DFT code's match a calculation with all the electrons."}, "notes": ["Sites are numbered by element in the order of the structure's list, and are given only where an element's atoms differ by 0.05 e or more.", "A Bader charge is not an oxidation state: in a salt it's usually smaller, and in an alloy it also counts how the atoms share the space.", "Our own script averages the atoms' charges, and gives any maximum of the density on a bond between two like atoms of a non-metal or metalloid to those atoms.", "Electrons between the atoms, as in an electride, count as an atom's unless the density has a maximum there.", "The values leave out spin–orbit coupling.", "The remaining notes are on the crystal's structure and ground state.", "r²SCAN puts the magnetic metals Cr, Fe and Co too low in energy beside many of their compounds, so one that has been made can seem unstable, most of all where that element is among its competing phases.", "r²SCAN+rVV10 can give a metal moments that are too large, or that the real one lacks, and can choose the wrong order."], "caution": "The crystal's structure or ground state is in some doubt; see the notes after the results.", "structure": {"cell": {"a": 13.081, "b": 9.226, "c": 9.222, "beta": 135.16}, "sites": [["Fe", "4e", 0.25, 0.25, 0], ["Ir", "4f", 0.25, 0.25, 0.5], ["Sb", "4i", 0.1511, 0, 0.3131], ["Sb", "4i", 0.1594, 0, 0.999], ["Sb", "8j", 0.0038, 0.3387, 0.6595], ["Sb", "8j", 0.1613, 0.3446, 0.1566]], "relaxed_in": "r²SCAN+rVV10", "starting_structure": "a calculated one from the Alexandria database"}, "values": {"mean_charges_e": {"Fe": 0.06, "Ir": -0.89, "Sb": 0.14}, "charges_of_unlike_sites_e": {"Sb1": 0.33, "Sb2": -0.05, "Sb3": 0.14, "Sb4": 0.14}, "mean_basin_volumes_Å3": {"Fe": 13.6, "Ir": 22.5, "Sb": 26.5}}, "ground_state": {"method": "r²SCAN+rVV10", "program": "our DFT code", "energy_above_hull_meV_per_atom": 26, "magnetic_order": "antiferromagnetic"}, "notes_on_the_results": {"notes": ["The remaining notes are on the crystal's structure and ground state.", "The ground state's bands, in r²SCAN+rVV10, touch or overlap only slightly, and that functional can close a real gap."]}, "run_times": {"this_property": ["Our DFT code, r²SCAN+rVV10 single point with Bader charges (32 atoms, 128 k-points, spin-polarised): 5.3 min on 16 vCPUs (AMD EPYC)."]}}